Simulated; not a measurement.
{"formula": "Fe2Al5", "space_group": "P6_3/mmc", "property": "magnetocrystalline anisotropy and orbital moments", "method": {"name": "r²SCAN with spin–orbit coupling, by second variation with a local stand-in for r²SCAN's exchange–correlation kernel in the spins' response", "program": "dft", "known_error": "Our tests hardly cover such a crystal, and so don't give its error."}, "notes": ["Orbital moments are means over a site's atoms, within atomic spheres, in second variation, and positive where parallel to the atom's spin.", "The finest k-mesh has 1,000 points, with 211 empty bands and a smearing of 0.1 eV.", "The anisotropy is for 0 K, and includes the dipolar energy. We haven't tested the orbital moments against measurements.", "The remaining notes are on the crystal's structure and ground state.", "r²SCAN puts the magnetic metals Cr, Fe and Co too low in energy beside many of their compounds, so one that has been made can seem unstable, most of all where that element is among its competing phases.", "r²SCAN can give a metal moments that are too large, or that the real one lacks, and can choose the wrong order."], "caution": "Some of these results are doubtful; see the notes after them.", "values": {"anisotropy_constant_MJ_per_m3": 0.021, "anisotropy_energy_meV_per_magnetic_atom": 0.0065, "easy_axis": "c", "direction_is_clear_of_the_known_error": false, "orbital_moments_μB": {"spins along c": {"Fe1": 0.034, "Fe2": 0.05}, "spins along a": {"Fe1": 0.024, "Fe2": 0.037}}}, "structure": {"cell": {"a": 7.599, "c": 7.802}, "sites": [["Fe", "2c", "1/3", "2/3", 0.25], ["Fe", "6h", 0.8792, 0.7584, 0.25], ["Al", "2a", 0, 0, 0], ["Al", "6h", 0.5319, 0.0638, 0.25], ["Al", "12k", 0.1981, 0.3962, 0.0514]], "relaxed_in": "r²SCAN", "starting_structure": "a guess, made by putting other elements into another crystal's structure, and relaxing or resizing it with learned potentials"}, "ground_state": {"method": "r²SCAN", "program": "dft", "energy_above_hull_meV_per_atom": 14, "magnetic_order": "antiferromagnetic"}, "notes_on_the_results": {"notes": ["In the calculated order, spins are parallel out to 2.75 Å, and opposed in all of the Fe1–Fe2 pairs at 3.85 Å and in all of the Fe2–Fe2 pairs at 4.21 Å. An element's sites are numbered as they come in the structure. The real crystal's pattern can be another.", "These values may be far off, even in sign, since it is an insulator whose Fe has three d electrons, but doesn't lie in an octahedron of anions.", "Spin–orbit coupling is added to the collinear state by second variation. In r²SCAN the spin moments within atomic spheres are Fe1 ±1.26, Fe2 ±1.89, Al2 ±0.04 μB.", "The easy axis comes out as c. Spins at right angles to it, along a, cost 0.0065 meV per magnetic atom more, so K = 0.021 MJ/m³, to within about 0.049 from the k-points and their smearing. K is too near its error, so which direction is easier isn't settled.", "In meV per magnetic atom, the energy along a less that along c is made of +0.0243 from spin–orbit coupling in second variation and −0.0178 from the dipolar fields of every atom's moment, an anion's too (without a sample's shape). Half the change in each element's spin–orbit energy is Fe +0.0280, Al −0.0043. That splits what two elements cause together equally between them, and would add up to the first part if second order were exact."]}, "run_times": {"this_property": ["r²SCAN single point with force-theorem magnetic anisotropy, 2 runs (28 atoms, 5×5×5 k-mesh, spin-polarised): 1.8 min and 5.5 min (10×10×10 k-mesh for the non-self-consistent bands) on 16 vCPUs (AMD EPYC).", "pymatgen, Ewald sums of magnetic dipoles: 1 s on 4 vCPUs (Intel Xeon).", "Together these used 2.0 vCPU-hours."]}}